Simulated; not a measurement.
{"formula": "Co5Cr3O16", "space_group": "Cm", "property": "plasma frequency and Fermi velocity", "method": {"name": "r²SCAN+U (U = 2.3 eV on Co and 1 eV on Cr)", "program": "The DFT code and BoltzTraP2 26.3.1", "known_error": "In our tests on 28 metals, its plasma frequencies missed the measured ones by 13% in the median and were mostly too high, most of all in the magnets Fe and FeSn, at 1.7 and 2.6 times the measured."}, "notes": ["BoltzTraP2 interpolated the bands from 641 irreducible k-points. The sums over the Fermi surface are at 300 K, without spin–orbit coupling. The plasma frequency is Drude's, unscreened. All electrons are taken to have one mean free path λ, which isn't calculated. Correlations that make electrons heavier are left out.", "These figures depend on the U, and this method can leave a real Mott insulator metallic.", "These are the figures of the magnetic order that is given, and can change much with that order.", "The remaining notes are on the crystal's structure and ground state.", "r²SCAN+U can choose the wrong magnetic order, or give one to a crystal that really has none."], "caution": "Some of these results are doubtful; see the notes after them.", "structure": {"cell": {"a": 9.675, "b": 5.641, "c": 8.549, "beta": 90.34}, "sites": [["Co", "2a", 0, 0, 0], ["Co", "2a", 0.1613, 0, 0.271], ["Co", "2a", 0.4938, 0, 0.7688], ["Co", "4b", 0.4148, 0.2478, 0.4948], ["Cr", "2a", 0.6669, 0, 0.4946], ["Cr", "4b", 0.2494, 0.2525, 0.9918], ["O", "2a", 0.161, 0, 0.8832], ["O", "2a", 0.3028, 0, 0.1273], ["O", "2a", 0.3514, 0, 0.6196], ["O", "2a", 0.4985, 0, 0.3843], ["O", "2a", 0.655, 0, 0.8953], ["O", "2a", 0.8325, 0, 0.1088], ["O", "2a", 0.8305, 0, 0.6049], ["O", "2a", 0.9948, 0, 0.3931], ["O", "4b", 0.0676, 0.2859, 0.6268], ["O", "4b", 0.0897, 0.2188, 0.1293], ["O", "4b", 0.2441, 0.2476, 0.3926], ["O", "4b", 0.4088, 0.2453, 0.8889]], "relaxed_in": "r²SCAN+U (U = 2.3 eV on Co and 1 eV on Cr)", "starting_structure": "a calculated one from the Materials Project"}, "values": {"plasma_frequency_eV": 0.48, "rms_fermi_velocity_1e5_m_per_s": 0.79, "resistivity_times_mean_free_path_1e-16_ohm_m2": 182, "lowest_plasma_frequency_eV": 0.25, "highest_plasma_frequency_eV": 0.57, "resistivity_times_mean_free_path_along_best_axis_1e-16_ohm_m2": 130, "resistivity_times_mean_free_path_along_worst_axis_1e-16_ohm_m2": 513, "spin_polarisation_of_current_percent": 100}, "ground_state": {"method": "r²SCAN+U", "program": "dft", "energy_above_hull_meV_per_atom": 218, "magnetic_order": "ferrimagnetic", "kind_of_order_is_decided_in_this_method": false}, "notes_on_the_results": {"notes": ["The plasma frequency is 0.57 eV at 4° from the normal to the bc plane, 0.54 along b and 0.25 at 4° from c, with a root mean square of 0.48.", "The resistivity times λ is 130 × 10⁻¹⁶ Ω m² along b, 147 at 6° from the normal to the bc plane and 513 at 6° from c, with a harmonic mean of 182.", "The mean plasma frequency is 0.48 eV for the majority spin and 0.00 eV for the minority spin, which add in squares. In these sums the two spins have 0.14 and 0.00 states per eV and atom. With one relaxation time, the current's spin polarisation is 100%, in favour of the majority spin.", "In this method it has few carriers, whose number rests on a slight overlap of the bands, so these figures are only rough.", "The remaining notes are on the crystal's structure and ground state.", "The magnetic order is undecided, since the runs disagree on how the lowest states rank.", "The crystal comes out as a metal with its U, which suits insulators: a U favours moments, and an order of charges or orbitals that would open a gap can be missed."]}, "run_times": {"this_property": ["r²SCAN+U single point with band energies, 6 runs (24 atoms, 384 k-points, spin-polarised): from 87 s (bands at 321 k-points) to 3.0 min (bands at 320 k-points) on 16 vCPUs (AMD EPYC), summing to 14 min.", "BoltzTraP2, band interpolation and Boltzmann transport, 3 runs (24 atoms, 8 bands): from 3 s (105 irreducible k-points) to 4 s (641 irreducible k-points) on 4 vCPUs (AMD EPYC), summing to 11 s.", "Together these used 3.8 vCPU-hours."]}}